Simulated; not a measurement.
{"formula": "MgMoN2", "space_group": "P6_3/mmc", "property": "point defect", "of": {"defect": "interstitial H"}, "method": {"name": "HSE06 supercell at one k-point, with the atoms held where r²SCAN left them after a search in PBEsol, and corrected for its size", "program": "VASP 6.6.1, with our DFT code for the band gap and the permittivities, and pydefect 0.10.1 for the correction", "known_error": "This sort of defect wasn't checked systematically, but donors' levels deeper than 0.1 eV were 0.3 eV from measured ones on average, and anion vacancies' 0.5 eV."}, "notes": ["Charges from +1 to −1 were calculated, in a supercell of 96 atoms whose images lie 10.1 Å apart. There, at one mean-value k-point, away from Γ, VASP relaxed eleven defect structures with PBEsol, and then, with r²SCAN, the best at each charge that the defect held. A relaxation stops, often at its first step in the second functional, once it is predicted to gain under 4 meV more in the first or 8 meV in the second, and that gain is counted. One that runs out of steps may have up to 50 meV left. The size correction (after Kumagai and Oba) uses a static permittivity of 11.0 to 17.3 by axis.", "Only its likeliest places were calculated, so a lower one may have been missed. Only the nearest neighbours are listed, so longer bonds may be left out."], "structure": {"cell": {"a": 2.909, "c": 10.527}, "sites": [["Mg", "2a", 0, 0, 0], ["Mo", "2c", "1/3", "2/3", 0.25], ["N", "4f", "1/3", "2/3", 0.6275]], "relaxed_in": "r²SCAN", "starting_structure": "a measured one from the Crystallography Open Database"}, "values": {"host_band_gap_eV": 1.24, "stable_charges": [1, 0], "further_charges_may_be_stable": true, "transition_levels": [{"charges": "+1/0", "above_valence_band_eV": 0.93, "below_conduction_band_eV": 0.31}]}, "ground_state": {"method": "r²SCAN", "program": "our DFT code", "energy_above_hull_meV_per_atom": 0, "magnetic_order": "none"}, "notes_on_the_results": {"notes": ["VASP then ran HSE06 on four of the defect's structures and on the perfect cell, with the atoms held. Those are the states that were stable in r²SCAN or might become so, and the hybrid hasn't tested any other charge. The valence-band top is the perfect cell's highest level, moved by r²SCAN's step from its k-point to the true top, and the gap of 1.2 eV is HSE06's by our DFT code.", "As the Fermi level rises through the gap, the defect's charge goes from +1 to 0. (+1/0) lies 0.93 eV above the valence-band top and 0.31 eV below the conduction-band bottom. No negative state was found to be stable in the gap (but no starting structure put a second electron into the first one's distortion).", "Counting from the valence-band top, the study from r²SCAN's energies, in the same gap, has (+1/0) at 0.80 eV. That study's energy at a charge of 0 isn't plain r²SCAN's, whose self-interaction tends to spread a carrier. The trapped electron's energy is taken from its orbital, as calculated in the same structure without that carrier. Not all of that study's levels are settled.", "At a charge of +1, it has 3 Mo at 1.73 Å. At a charge of 0, with one unpaired electron and 48% of the atoms' spin on one Mo, it has 3 Mo at 1.74 Å.", "With self-interaction taken out, the study in r²SCAN traps an electron 0.45 eV from the conduction-band bottom, at a charge of 0. Methods can differ by half an eV or more on such a carrier, even on one structure.", "The remaining notes are on the crystal's structure and ground state.", "At its size, the gap in r²SCAN is typically 20 to 40% too narrow, by our tests, and can be under half the real one."]}, "run_times": {"this_property": ["Our DFT code, r²SCAN single point (8 atoms, 192 k-points): 4 s on 4 vCPUs (AMD EPYC).", "Our DFT code, HSE06 single point with band energies (8 atoms, 243 k-points, bands at 1 k-point): 13 s on 16 vCPUs (AMD EPYC).", "Our DFT code, HSE06 single point (8 atoms, 243 k-points): 11 s on 16 vCPUs (AMD EPYC).", "Our DFT code, r²SCAN single point with band energies (8 atoms, 300 k-points, bands at 4 k-points): 5 s on 4 vCPUs (AMD EPYC).", "Our DFT code, r²SCAN DFPT Γ-point phonons, permittivity and Born charges with their ground state (8 atoms, 243 k-points, 243-point k-mesh for the density and further k-points of its own for the field's response): 12 s on 16 vCPUs (AMD EPYC).", "pydefect, finite-size charge corrections, 17 runs: 2 to 4 s each on 4 vCPUs, summing to 48 s.", "Its runs, timed or not, include those on the perfect crystal, and the semilocal search for the defect's structures."]}}